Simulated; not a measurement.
{"formula": "BaPd2PtGa4", "space_group": "R-3m", "property": "Bader charges", "method": {"name": "r²SCAN, with Bader's analysis of the density", "program": "our DFT code", "known_error": "In our tests on over 100 crystals, our DFT code's and VASP's mean charges of an element differed by 0.01 e in the median, and by about 0.3 e at most, in perchlorates, where our DFT code's match a calculation with all the electrons."}, "notes": ["Sites are numbered by element in the order of the structure's list, and are given only where an element's atoms differ by 0.05 e or more.", "A Bader charge is not an oxidation state: in a salt it's usually smaller, and in an alloy it also counts how the atoms share the space.", "Our own script averages the atoms' charges, and gives any maximum of the density on a bond between two like atoms of a non-metal or metalloid to those atoms.", "Electrons between the atoms, as in an electride, count as an atom's unless the density has a maximum there.", "The values leave out spin–orbit coupling."], "values": {"mean_charges_e": {"Ba": 1.22, "Pd": -0.72, "Pt": -1.0, "Ga": 0.3}, "charges_of_unlike_sites_e": {"Ga1": 0.63, "Ga2": -0.02}, "mean_basin_volumes_Å3": {"Ba": 29.0, "Pd": 20.9, "Pt": 19.4, "Ga": 16.8}}, "structure": {"cell": {"a": 4.3, "c": 29.509}, "sites": [["Ba", "3a", 0, 0, 0], ["Pd", "6c", 0, 0, 0.2273], ["Pt", "3b", 0, 0, 0.5], ["Ga", "6c", 0, 0, 0.1342], ["Ga", "6c", 0, 0, 0.4101]], "relaxed_in": "r²SCAN", "starting_structure": "a calculated one from the Alexandria database"}, "ground_state": {"method": "r²SCAN", "program": "our DFT code", "energy_above_hull_meV_per_atom": 108, "magnetic_order": "none"}, "run_times": {"this_property": ["Our DFT code, r²SCAN single point with Bader charges (8 atoms, 722 k-points): 34 s on 4 vCPUs (Intel Xeon)."]}}